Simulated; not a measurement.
{"conductor": "Mo (bcc)", "boundary": "Σ5 (310)[001] symmetric tilt boundary", "disorientation_deg": 36.9, "guest": "C", "series": ["The resistance that guests add to the Σ5 (310)[001] symmetric tilt boundary of Mo (bcc)", "The resistance that C adds to conductors' grain boundaries"], "method": "Landauer transmission at zero bias between two semi-infinite perfect crystals, from plane-wave PAW DFT in our DFT code, in r²SCAN, PBEsol and LAK (the meta-GGA of Lebeda, Aschebrock and Kümmel), all on one structure. The junction's potential comes from a slab of 50 atoms, with about 15 Å or more of each crystal, k-points that span 38 Å or more, a Gaussian smearing of 0.1 eV and no search for lower electronic states. The program then solved that slab again with Fermi–Dirac occupations at 300 K, on k-points that it chose for an error of 1% in the resistance (612 inequivalent ones in r²SCAN, where the table of runs counts the first run's). Each crystal's potential comes from a bulk run of its own. The plane waves fade out smoothly around 450 eV in r²SCAN, 390 eV in PBEsol and 570 eV in LAK. The conductance per area, G, is averaged over the electrons' energies at 300 K, with the atoms at rest, and is summed over 1,678 inequivalent k-points in r²SCAN, which the program refined. With G₁ and G₂ the perfect crystals' ballistic conductances, the specific resistance is 1/G − (1/G₁ + 1/G₂)/2, a formula that takes the arriving electrons' directions to be randomised. 1 fΩ m² is 10⁻¹⁵ Ω m². Those sizes and methods are of the cell with 6.37 guests per nm². The clean boundary has the same cutoffs, in its own repeat.", "structure_found_by": "The clean boundary is flat, ordered and at 0 K. 1,734 trials on interatomic potentials, ranked by the learned potential PET-MAD, proposed its forms. r²SCAN relaxed the best in a periodic bicrystal, whose boundaries are about 13 Å apart, and this is the lowest that ended soundly, or the simplest that ties with it. It was then set between two perfect crystals at r²SCAN's lattice, which were held at the offset of that bicrystal's grains, and r²SCAN relaxed the 19 Å between them again, in a slab with about 7 Å or more of each. At 1.27 guests per nm², a learned potential proposed the guest's sites, r²SCAN relaxed 11 of them, and the lowest sound one was taken. Each denser cell starts from that site in a smaller repeat, with no new search, so it needn't be the lowest form at its coverage, and whether it would form wasn't calculated. Every cell was relaxed as a bicrystal with guests at one of its two boundaries, whose grains could part and slide, and then between perfect crystals as the clean one was. The guests are an ordered array, and not a random one. The dilute guest had no moment over 0.1 μB, so no cell has spin.", "tests": "On 15 ordered grain boundaries in 11 conductors, 25 Å of each crystal in the slab changed the resistance by at most 0.5%. Relaxing a region about 10 Å thicker around each of those boundaries changed its resistance by at most 2%. As a second code, SIESTA with TBtrans repeated 200 of our smaller ordered boundaries in PBEsol, on the same structures and by the same formula. Of those, 95 had a guest, and 183 were drawn at random. It gave no result on 2 more. Our DFT code's whole resistance differed from SIESTA's by a median 1.3%, and by at most 20%. In seven null tests, in which the guest was the host's own atom in a shaken supercell, the resistance came within 1.5% of the clean boundary's, and our margin for a real change is twice that. Without the refined run, what the guests add in the main method moved by a median 0.2% of the clean boundary's resistance, and by at most 3%, in 51 cells of 19 cases. A null test at copper's coherent twin was then 3.6% off, so without that run the margin is 7% at a boundary that reflects under a tenth.", "lab_check": "We found no usable measurement of what a known amount of an impurity adds to a boundary's resistance. On elemental metals' clean boundaries this method missed its lab check, as in earlier studies, since real polycrystals resisted up to several times as much.", "the_dilute_site": {"about": "In r²SCAN, PBEsol and RPBE, on r²SCAN's structures, scaled to each method's lattice, at a fixed length and at 0 K. A negative energy favours the boundary over the guest's lowest site in the bulk. In 20 tests, twice the area moved such an energy by about 0.04 eV on average (3 to 6% of the mean size), and by 0.2 eV at most. The lab check above isn't of these energies.", "sort": "an added atom", "distance_from_the_boundary's_plane_A": 0.0, "segregation_energy_eV": {"r²SCAN": -2.31, "PBEsol": -2.36, "RPBE": -2.08}}, "by_coverage": [{"guests_per_nm2": 1.27, "guests'_spacing_along_their_rows_and_between_those_A": [9.3, 8.4], "doubts": ["Some of these results are doubtful; see the notes after them."], "results": {"r²SCAN": {"specific_resistance_fOhm_m2": 0.762, "conductance_per_fOhm_m2": 0.6338, "perfect_crystal's_ballistic_conductance_per_fOhm_m2": 1.23, "percent_of_channels_reflected": 48.3, "program's_estimate_of_the_k_sum's_error_in_the_conductance_percent": 0.9}, "PBEsol": {"specific_resistance_fOhm_m2": 0.729, "conductance_per_fOhm_m2": 0.6584, "perfect_crystal's_ballistic_conductance_per_fOhm_m2": 1.27, "percent_of_channels_reflected": 48.0, "program's_estimate_of_the_k_sum's_error_in_the_conductance_percent": 0.9}, "LAK": {"specific_resistance_fOhm_m2": 0.798, "conductance_per_fOhm_m2": 0.6084, "perfect_crystal's_ballistic_conductance_per_fOhm_m2": 1.18, "percent_of_channels_reflected": 48.5, "program's_estimate_of_the_k_sum's_error_in_the_conductance_percent": 0.8}}, "clean_boundary's_specific_resistance_fOhm_m2": {"r²SCAN": 0.666, "PBEsol": 0.636, "LAK": 0.703}, "added_resistance_fOhm_m2": {"r²SCAN": 0.096, "PBEsol": 0.092, "LAK": 0.095}, "added_as_percent_of_the_clean": {"r²SCAN": 14, "PBEsol": 14, "LAK": 13}, "agreement": "All 3 methods with a value have it raise the resistance, by 13% to 14%.", "in_r²SCAN": {"guest's_neighbours_within_1.25_times_its_shortest_bonds_A": {"Mo": [2.21, 2.21, 2.22, 2.22, 2.3, 2.3, 2.54, 2.54]}, "widening_over_the_clean_boundary_A": 0.04, "grains'_slide_from_the_start_A": 0.11, "largest_change_in_a_distance_under_3.5_A_from_the_start_A": 0.06, "guest's_Bader_charge_e": -1.52}, "notes_on_the_results": {"doubts": ["In r²SCAN and LAK this cell or the clean one lacks the second, refined self-consistent run, so their difference is less sure."]}}, {"guests_per_nm2": 3.19, "guests'_spacing_along_their_rows_and_between_those_A": [5.2, 6.0], "doubts": ["Some of these results are doubtful; see the notes after them."], "results": {"r²SCAN": {"specific_resistance_fOhm_m2": 1.05, "conductance_per_fOhm_m2": 0.537, "perfect_crystal's_ballistic_conductance_per_fOhm_m2": 1.23, "percent_of_channels_reflected": 56.2, "program's_estimate_of_the_k_sum's_error_in_the_conductance_percent": 0.8}, "PBEsol": {"specific_resistance_fOhm_m2": 1.02, "conductance_per_fOhm_m2": 0.5539, "perfect_crystal's_ballistic_conductance_per_fOhm_m2": 1.27, "percent_of_channels_reflected": 56.3, "program's_estimate_of_the_k_sum's_error_in_the_conductance_percent": 0.7}, "LAK": {"specific_resistance_fOhm_m2": 1.07, "conductance_per_fOhm_m2": 0.5211, "perfect_crystal's_ballistic_conductance_per_fOhm_m2": 1.18, "percent_of_channels_reflected": 56.0, "program's_estimate_of_the_k_sum's_error_in_the_conductance_percent": 0.7}}, "clean_boundary's_specific_resistance_fOhm_m2": {"r²SCAN": 0.666, "PBEsol": 0.636, "LAK": 0.703}, "added_resistance_fOhm_m2": {"r²SCAN": 0.381, "PBEsol": 0.38, "LAK": 0.372}, "added_as_percent_of_the_clean": {"r²SCAN": 57, "PBEsol": 60, "LAK": 53}, "agreement": "All 3 methods with a value have it raise the resistance, by 53% to 60%.", "in_r²SCAN": {"guest's_neighbours_within_1.25_times_its_shortest_bonds_A": {"Mo": [2.22, 2.27, 2.3, 2.3, 2.32, 2.34, 2.34, 2.36]}, "widening_over_the_clean_boundary_A": 0.09, "grains'_slide_from_the_start_A": 0.71, "largest_change_in_a_distance_under_3.5_A_from_the_start_A": 0.63, "guest's_Bader_charge_e": -1.52}, "notes_on_the_results": {"doubts": ["From its start at the searched site the grains slid by 0.7 Å, and neighbours' distances changed by up to 0.6 Å. So the boundary has changed its form, and the added resistance includes that."]}}, {"guests_per_nm2": 6.37, "guests'_spacing_along_their_rows_and_between_those_A": [3.2, 5.0], "doubts": ["Some of these results are doubtful; see the notes after them."], "results": {"r²SCAN": {"specific_resistance_fOhm_m2": 1.71, "conductance_per_fOhm_m2": 0.3964, "perfect_crystal's_ballistic_conductance_per_fOhm_m2": 1.23, "percent_of_channels_reflected": 67.7, "program's_estimate_of_the_k_sum's_error_in_the_conductance_percent": 0.8}, "PBEsol": {"specific_resistance_fOhm_m2": 1.59, "conductance_per_fOhm_m2": 0.4208, "perfect_crystal's_ballistic_conductance_per_fOhm_m2": 1.26, "percent_of_channels_reflected": 66.7, "program's_estimate_of_the_k_sum's_error_in_the_conductance_percent": 0.8}, "LAK": {"specific_resistance_fOhm_m2": 1.83, "conductance_per_fOhm_m2": 0.3738, "perfect_crystal's_ballistic_conductance_per_fOhm_m2": 1.19, "percent_of_channels_reflected": 68.5, "program's_estimate_of_the_k_sum's_error_in_the_conductance_percent": 0.7}}, "clean_boundary's_specific_resistance_fOhm_m2": {"r²SCAN": 0.666, "PBEsol": 0.636, "LAK": 0.703}, "added_resistance_fOhm_m2": {"r²SCAN": 1.04, "PBEsol": 0.949, "LAK": 1.13}, "added_as_percent_of_the_clean": {"r²SCAN": 156, "PBEsol": 149, "LAK": 161}, "agreement": "All 3 methods with a value have it raise the resistance, by 149% to 161%.", "in_r²SCAN": {"guest's_neighbours_within_1.25_times_its_shortest_bonds_A": {"Mo": [2.23, 2.23, 2.34, 2.34, 2.34, 2.34, 2.34, 2.34]}, "widening_over_the_clean_boundary_A": 0.17, "grains'_slide_from_the_start_A": 0.66, "largest_change_in_a_distance_under_3.5_A_from_the_start_A": 0.22, "guest's_Bader_charge_e": -1.49}, "notes_on_the_results": {"doubts": ["From its start at the searched site the grains slid by 0.7 Å, and neighbours' distances changed by up to 0.2 Å. So the boundary has changed its form, and the added resistance includes that."]}}], "the_boundary": {"about": "In r²SCAN, for the clean boundary in the periodic bicrystal. A bond joins atoms within 3.8 Å. An atom is disturbed if its neighbours lie, as a root mean square, over a tenth of the shortest bond from their places in either grain.", "lattice_constants_A": [3.151, 3.151, 3.151], "energy_J_m2": 1.835, "excess_volume_A3_per_A2": 0.24, "repeat's_area_A2": 15.7, "the_boundary's_plane_is": "no mirror or glide plane", "disturbed_atoms_per_nm2": 31.9, "net_bonds_missing_per_nm2": 12.7, "shortest_distances_A": {"bicrystal": {"Mo–Mo": 2.53}, "bulk": {"Mo–Mo": 2.73}}}, "structure_at_6.37_guests_per_nm2": {"guest's_place_among_the_atoms_between_counted_from_0": 10, "repeat_in_the_plane_A": [[3.1508, 0.0, 0.0], [1.5754, 4.9818, 0.0]], "lower_crystal": {"fills_the_heights_below_A": 3.608, "vectors_A": [[3.1508, 0.0, 0.0], [-1.5754, 4.9818, 0.0], [-1.5754, 1.9927, 0.9964]], "atoms_A": [["Mo", 1.233, 3.487, 7.095]]}, "atoms_between_A": [["Mo", 1.233, 2.491, 4.103], ["Mo", 2.809, 4.484, 5.109], ["Mo", 2.809, 1.493, 6.097], ["Mo", 1.233, 3.488, 7.098], ["Mo", 1.233, 0.501, 8.103], ["Mo", 2.809, 2.485, 9.078], ["Mo", 4.385, 4.486, 10.083], ["Mo", 1.234, 1.444, 11.089], ["Mo", 2.809, 3.439, 12.022], ["Mo", 2.809, 0.677, 13.284], ["C", 1.233, 2.259, 13.284], ["Mo", 2.807, 3.439, 14.546], ["Mo", 1.233, 1.445, 15.479], ["Mo", 4.383, 4.486, 16.484], ["Mo", 2.808, 2.486, 17.489], ["Mo", 1.233, 0.502, 18.465], ["Mo", 1.233, 3.489, 19.47], ["Mo", 2.808, 1.494, 20.471], ["Mo", 2.808, 4.485, 21.459], ["Mo", 1.233, 2.492, 22.465]], "upper_crystal": {"fills_the_heights_above_A": 22.96, "vectors_A": [[-3.1508, 0.0, 0.0], [1.5754, -4.9818, 0.0], [1.5754, -1.9927, 0.9964]], "atoms_A": [["Mo", 1.233, 3.488, 19.473]]}}, "run_times": ["r²SCAN relaxation between two leads, in our DFT code, 2 runs (33 to 34 atoms): 31 to 49 s each on 16 vCPUs (AMD EPYC).", "r²SCAN relaxation of a bicrystal and its third vector, in our DFT code, 2 runs (130 to 131 atoms): 11 to 15 s each on one H200.", "r²SCAN relaxation between two leads, in our DFT code, 2 runs (67 to 166 atoms): 16 to 30 s each on one H200.", "transmission in our DFT code, with no result as it passed its time limit, 2 runs: 7,204 s each on one H200.", "transmission in our DFT code, with no result as it passed its time limit: 36,004 s on 32 vCPUs (AMD EPYC).", "r²SCAN transmission in our DFT code, 4 runs (49 to 246 atoms): 152 to 351 s each on one H200.", "PBEsol transmission in our DFT code, 4 runs (49 to 246 atoms): 134 to 4,217 s each on one H200.", "LAK transmission in our DFT code, in which at least one calculation stopped for want of memory (246 atoms): 607 s on 32 vCPUs (AMD EPYC).", "LAK transmission in our DFT code, 4 runs (49 to 246 atoms): 173 to 1,145 s each on one H200.", "r²SCAN relaxation of a bicrystal and its third vector, in our DFT code, 4 runs (26 to 53 atoms): 18 to 79 s each on 16 vCPUs (AMD EPYC)."]}